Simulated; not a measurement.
{"formula": "Pd3As2S8", "space_group": "P-3m1", "property": "orbital make-up of the electronic states", "method": {"name": "r²SCAN+rVV10, with Löwdin's projections of the states", "program": "our DFT code", "known_error": "In our tests on 61 crystals, our DFT code and VASP agreed within 0.05 eV on a centre and 1 point on a share nine times in ten, but another choice of orbitals often changes a share by 10 to 60% of itself, and typically moves a centre by 0.1 eV, or by 0.3 for an early metal's d and 0.7 for a metal's p."}, "notes": ["Our DFT code projects the states on free atoms' orbitals, made orthogonal by Löwdin's method, and our own script averages over energy, so counts and shares are approximate.", "A shell's centre is the mean energy of the middle 80% of its filled states, over all its element's atoms, and its marks are the means around their 10% and 90% points. Its count includes its share of the bonds, so a formally empty shell has one too.", "Energies are from the valence-band top, and states are counted down to −12 eV, or −17 for As 4s, As 4p and S 3p. A shell may have gaps between its marks, so its centre is a mean and needn't be a level. Weight in a distant band can pull a mark far out, and the centre too.", "The shares of the highest filled and the lowest empty state are means over any states that are degenerate with them. Those within 0.3 eV can differ, since a flatter band nearby can outweigh that state.", "The rest of the states lies in shells that aren't named, such as most elements' outer s, or in no orbital, as between the atoms. Most metals' empty p shells aren't projected on, so their neighbours' counts and shares take in part of that weight.", "The remaining notes are on the crystal's structure and ground state.", "The gap in r²SCAN+rVV10 is typically 20 to 30% too narrow, by our tests."], "values": {"filled_shells": {"Pd 4d": {"electrons_per_atom": 8.9, "centre_eV": -2.36, "lower_mark_eV": -5.0, "upper_mark_eV": -0.7}, "As 4s": {"electrons_per_atom": 1.5, "centre_eV": -12.68, "lower_mark_eV": -15.9, "upper_mark_eV": -6.7}, "As 4p": {"electrons_per_atom": 2.7, "centre_eV": null, "lower_mark_eV": null, "upper_mark_eV": -2.2}, "S 3p": {"electrons_per_atom": 4.4, "centre_eV": -2.94, "lower_mark_eV": -6.0, "upper_mark_eV": -0.7}}, "shares_within_0.3_eV_of_the_valence_band_top_percent": {"Pd 4d": 51, "S 3p": 41, "As 4p": 1, "the rest": 6}, "shares_within_0.3_eV_of_the_conduction_band_bottom_percent": {"S 3p": 58, "As 4s": 20, "Pd 4d": 9, "As 4p": 3, "the rest": 10}, "shares_of_the_highest_filled_state_percent": {"S 3p": 48, "Pd 4d": 45, "As 4p": 1, "the rest": 6}, "shares_of_the_lowest_empty_state_percent": {"S 3p": 58, "As 4s": 20, "Pd 4d": 9, "As 4p": 2, "the rest": 11}}, "structure": {"cell": {"a": 6.901, "c": 7.436}, "sites": [["Pd", "3e", 0.5, 0, 0], ["As", "2d", "1/3", "2/3", 0.3429], ["S", "2d", "1/3", "2/3", 0.6177], ["S", "6i", 0.1751, 0.8249, 0.1769]], "relaxed_in": "r²SCAN+rVV10", "starting_structure": "a calculated one from the Open Quantum Materials Database"}, "ground_state": {"method": "r²SCAN+rVV10", "program": "our DFT code", "energy_above_hull_meV_per_atom": 91, "magnetic_order": "none"}, "notes_on_the_results": {"notes": ["Part of As 4p lies far down, among the s bands, which pull its lower mark down to −13.3 eV, and can pull its centre too, which comes out at −6.78 eV, so neither is given as a value."]}, "run_times": {"this_property": ["Our DFT code, r²SCAN+rVV10 single point with density of states (13 atoms, 100 k-points, 800-point k-mesh for the density of states): 19 s on 16 vCPUs (AMD EPYC)."]}}